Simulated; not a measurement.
{"material": "amorphous SiO₂/largely crystalline HfO₂ with an oxide layer of Al, at 3.6×10¹⁴ cations/cm²", "family": "thinner and thicker dipole layers between amorphous silica and largely crystalline hafnia", "design": {"dopant": "Al", "codopant": null, "share": 50, "cations": 4}, "added_cations_1e14_per_cm2": {"Al": 3.63}, "method": "Learned potentials made this structure. NEP89 quenched the two films, and PET-MAD relaxed them, and then, with every mass set to 25 u, melted the middle of the stack at 5000 K, held it at 3200 K for 4.5 ps, cooled it to 1400 K in 9 ps and then to 100 K, and relaxed it. r²SCAN at 500 eV (PAW, Γ point, dipole correction) then relaxed it for up to 12 steps, towards 0.12 eV/Å. Atoms tagged 0 stayed where the potentials put them, and those tagged 2 moved as one body. The undoped stacks' and crystalline oxides' values were calculated beforehand in the DFT code, with the same PAW files. A threshold shift is the vacuum step of a blank, which is the same stack with a layer of HfO₂, less this stack's. The blank's layer has as many cations as this one. What HSE06 adds to the blank is taken from a blank with eight. No cell was tested for whether bonds still join the silica to the hafnia.", "check_against_measurements": "At this dose the method failed its check. With La, Al and Y, mean shifts from the blank were 0.165 V off, where predicting no shift gives 0.166, though the three came out in the measured order. From the stack with no layer, which wasn't the check's zero, they were 0.05 V off. The measured values were interpolated or scaled from other doses, and the other elements and quantities are unchecked at this one. Measured with Al alone, in other stacks: +40 mV for each 10¹⁴/cm² (Suarez-Segovia et al., IEEE Electron Device Letters), and +0.12 V for 0.56 nm of its oxide (Zheng et al., IEEE Transactions on Electron Devices, 2022).", "limits": "There is no silicon channel, gate metal or fixed charge, and the layer was put at the interface by hand. The potentials have no explicit long-range electrostatics. PET-MAD's energies favour large dipoles more than r²SCAN's do, so it probably exaggerates differences between layers. The slab's free faces can set its gap. The melt's height is fixed by an assumed volume for each oxide, which the added thickness mostly repeats.", "note": "This is one small glass. Its step scatters from glass to glass by 0.6 to 1.2 V, depending on the layer, so only the mean of many is a prediction. A state's shares are as the DFT code divides it among the atoms, and another division would give other shares.", "zero_of_the_shifts": "The blank only adds HfO₂ to HfO₂, which should shift nothing, yet its vacuum step lies 0.21 ± 0.05 V from that of the stack with no layer, for an unknown cause. So the zero of these shifts is unsure by about that much, and those from the blank were mostly more negative than the measured ones.", "threshold_shift_of_all_cells_V": {"mean": 0.254, "standard_error": 0.081, "cells": 128, "mean_from_the_stack_with_no_layer": 0.468}, "r2SCAN": {"vacuum_step_hafnia_less_silica_eV": -1.756, "slab_gap_eV": 4.042, "highest_filled_state_shares": {"O": 0.95, "Si": 0.02, "Hf": 0.02, "Al": 0.01}, "lowest_empty_state_shares": {"O": 0.4, "Si": 0.0, "Hf": 0.6, "Al": 0.0}, "threshold_shift_V": 0.096, "largest_force_left_eV_per_angstrom": 0.1, "dopants": {"Al": {"effective_coordination_number": 3.62, "oxygen_bond_angstrom": 1.752, "share_of_its_oxygens_on_Si": 0.47, "share_of_its_oxygens_on_Hf": 0.6}}, "Si_O_Si_bridges": 42, "oxygens_on_one_Si": 12, "O_O_bonds": 0}, "structure_from_the_learned_potentials": {"cell_angstrom": [10.5, 10.5, 28.0], "elements": "O Si O O O O Si O O O Si O O O Si O O Si O Si O Si O O O Si O Si Si O Si Si O O O O Si O O O O O Si O O O O O Si Si Si Si O O O O O O O O Si O O Si Si Si O O Si O Si O O Hf O Hf Hf Hf Hf O Hf O Hf Hf O O Hf O Hf O Hf O Hf O O Hf O O O Hf O Hf O O O O O O O O O O Hf O O O O O O O O O O O Hf Hf Hf O Hf O O Hf O O O O Hf O Hf O Hf O O O O O Al O O O Al Al Al O", "tags": "0101000010011010010001010111010000100011110111101101010110111110100100111122112212211212121122221111122122211221212221111222122111121211122221211111111111", "positions_angstrom": [[2.121, 7.28, 5.446], [6.921, 9.234, 9.848], [10.264, 1.556, 8.181], [9.802, 4.886, 17.074], [2.691, 8.242, 7.936], [8.355, 8.876, 7.001], [4.831, 10.38, 6.33], [0.05, 10.174, 6.22], [7.148, 1.564, 11.668], [6.27, 8.581, 8.569], [0.687, 0.964, 6.958], [3.412, 8.963, 11.318], [1.394, 2.217, 10.108], [10.127, 7.461, 5.817], [1.835, 8.588, 11.307], [0.096, 8.623, 8.233], [5.405, 4.219, 6.596], [5.247, 5.152, 10.441], [1.073, 3.748, 7.786], [0.381, 2.865, 8.94], [3.674, 9.359, 5.752], [9.712, 4.544, 11.213], [3.021, 3.514, 5.923], [7.875, 8.061, 10.367], [0.8, 4.905, 5.462], [7.1, 3.139, 12.048], [8.607, 3.686, 12.118], [6.377, 3.763, 15.161], [0.868, 6.426, 6.03], [6.086, 3.812, 10.989], [1.425, 3.586, 6.211], [3.498, 0.993, 8.553], [4.831, 1.484, 5.856], [4.603, 10.494, 7.922], [7.832, 0.058, 9.61], [6.742, 6.724, 6.839], [9.913, 8.779, 6.771], [4.023, 2.496, 8.155], [3.584, 0.748, 10.12], [0.726, 4.62, 11.766], [8.55, 9.922, 12.058], [8.917, 5.967, 11.237], [6.857, 8.356, 7.083], [3.71, 4.975, 10.92], [1.618, 7.957, 12.786], [9.83, 3.868, 9.71], [6.144, 6.286, 11.2], [1.055, 6.288, 7.649], [2.261, 8.32, 14.296], [7.62, 6.924, 11.466], [1.317, 7.613, 8.539], [7.843, 9.218, 13.332], [0.813, 2.128, 5.808], [7.517, 7.668, 12.912], [2.126, 0.716, 7.7], [6.476, 2.86, 13.63], [1.044, 9.949, 10.826], [6.137, 9.443, 6.087], [9.716, 1.392, 10.912], [1.485, 7.479, 10.148], [4.307, 10.285, 11.207], [1.206, 1.244, 12.66], [3.422, 7.294, 14.888], [5.452, 5.758, 7.21], [8.335, 0.623, 11.043], [3.242, 7.932, 6.418], [4.287, 6.706, 6.603], [5.773, 9.717, 10.876], [4.372, 2.923, 6.612], [5.309, 5.519, 8.816], [0.78, 1.03, 11.151], [6.646, 10.155, 13.85], [4.291, 4.45, 19.025], [7.798, 5.885, 17.016], [2.568, 3.412, 20.533], [4.318, 4.826, 21.018], [4.178, 0.571, 16.786], [9.596, 3.318, 18.377], [4.318, 10.073, 21.032], [6.073, 5.938, 20.738], [5.982, 8.469, 18.209], [9.567, 3.408, 20.537], [0.818, 4.823, 21.018], [2.557, 8.552, 18.494], [7.601, 4.798, 15.285], [2.568, 0.686, 20.736], [9.462, 8.436, 18.441], [4.317, 8.699, 22.504], [0.822, 0.701, 17.203], [7.814, 3.451, 22.491], [2.705, 1.441, 13.953], [4.097, 7.368, 17.967], [9.569, 2.157, 22.12], [2.567, 8.66, 20.548], [4.315, 3.454, 22.489], [0.819, 10.072, 21.032], [6.04, 10.199, 16.946], [7.9, 9.875, 18.76], [0.756, 9.844, 18.908], [4.415, 6.155, 16.205], [9.188, 7.368, 16.643], [7.82, 4.824, 21.022], [0.818, 6.258, 22.549], [4.232, 2.179, 17.941], [4.319, 1.015, 22.549], [6.065, 3.414, 20.534], [6.066, 8.661, 20.549], [0.859, 4.607, 18.95], [7.898, 4.554, 18.786], [0.819, 1.014, 22.55], [0.821, 3.452, 22.489], [6.595, 2.571, 16.344], [2.569, 7.405, 22.128], [6.171, 7.322, 16.494], [7.824, 6.258, 22.552], [9.568, 0.681, 20.741], [6.07, 0.686, 20.738], [0.864, 7.322, 18.224], [2.128, 1.636, 15.94], [7.713, 2.057, 18.64], [2.521, 9.916, 17.04], [9.57, 5.936, 20.734], [9.566, 8.657, 20.547], [4.318, 6.259, 22.548], [6.037, 3.4, 18.381], [7.817, 10.071, 21.034], [6.069, 2.162, 22.119], [7.699, 7.344, 18.648], [2.652, 3.537, 18.382], [9.703, 9.846, 16.859], [2.707, 9.864, 14.252], [2.569, 2.162, 22.118], [4.326, 9.783, 18.873], [2.567, 5.938, 20.733], [2.924, 3.241, 13.146], [2.471, 5.097, 17.0], [7.858, 0.759, 17.208], [7.819, 1.012, 22.554], [9.57, 7.404, 22.128], [0.819, 8.699, 22.504], [6.07, 7.407, 22.13], [5.923, 5.032, 17.334], [7.814, 8.698, 22.505], [4.606, 1.297, 14.977], [9.576, 1.871, 16.878], [4.385, 0.773, 12.499], [0.839, 5.705, 17.511], [1.028, 8.072, 15.326], [8.954, 9.238, 14.443], [1.034, 2.168, 18.499], [9.915, 8.52, 15.579], [2.43, 4.239, 11.864], [5.721, 1.063, 13.627], [4.961, 4.545, 15.074]]}, "structure_after_r2SCAN": {"cell_angstrom": [10.5, 10.5, 28.0], "elements": "O Si O O O O Si O O O Si O O O Si O O Si O Si O Si O O O Si O Si Si O Si Si O O O O Si O O O O O Si O O O O O Si Si Si Si O O O O O O O O Si O O Si Si Si O O Si O Si O O Hf O Hf Hf Hf Hf O Hf O Hf Hf O O Hf O Hf O Hf O Hf O O Hf O O O Hf O Hf O O O O O O O O O O Hf O O O O O O O O O O O Hf Hf Hf O Hf O O Hf O O O O Hf O Hf O Hf O O O O O Al O O O Al Al Al O", "tags": "0101000010011010010001010111010000100011110111101101010110111110100100111122112212211212121122221111122122211221212221111222122111121211122221211111111111", "positions_angstrom": [[2.121, 7.28, 5.446], [6.993, 9.243, 9.801], [10.264, 1.556, 8.181], [9.924, 5.008, 16.875], [2.691, 8.242, 7.936], [8.355, 8.876, 7.001], [4.831, 10.38, 6.33], [0.05, 10.174, 6.22], [7.202, 1.619, 11.532], [6.27, 8.581, 8.569], [0.687, 0.964, 6.958], [3.478, 8.945, 11.264], [1.443, 2.226, 10.067], [10.127, 7.461, 5.817], [1.892, 8.598, 11.267], [0.096, 8.623, 8.233], [5.405, 4.219, 6.596], [5.299, 5.216, 10.436], [1.073, 3.748, 7.786], [0.381, 2.865, 8.94], [3.674, 9.359, 5.752], [9.774, 4.576, 11.204], [3.021, 3.514, 5.923], [7.971, 8.062, 10.272], [0.8, 4.905, 5.462], [7.168, 3.175, 11.974], [8.673, 3.708, 12.097], [6.469, 3.827, 15.017], [0.868, 6.426, 6.03], [6.148, 3.875, 10.949], [1.425, 3.586, 6.211], [3.498, 0.993, 8.553], [4.831, 1.484, 5.856], [4.603, 10.494, 7.922], [7.853, 0.09, 9.48], [6.742, 6.724, 6.839], [9.913, 8.779, 6.771], [4.023, 2.496, 8.155], [3.636, 0.751, 10.123], [0.792, 4.636, 11.747], [8.564, 9.955, 11.865], [8.988, 6.0, 11.243], [6.857, 8.356, 7.083], [3.771, 5.073, 10.936], [1.678, 7.947, 12.735], [9.855, 3.888, 9.708], [6.219, 6.346, 11.171], [1.055, 6.288, 7.649], [2.371, 8.337, 14.2], [7.699, 6.975, 11.42], [1.317, 7.613, 8.539], [8.052, 9.284, 13.229], [0.813, 2.128, 5.808], [7.585, 7.762, 12.846], [2.126, 0.716, 7.7], [6.555, 2.874, 13.543], [1.116, 9.976, 10.815], [6.137, 9.443, 6.087], [9.775, 1.423, 10.84], [1.501, 7.48, 10.14], [4.389, 10.26, 11.164], [1.247, 1.309, 12.627], [3.608, 7.372, 14.69], [5.452, 5.758, 7.21], [8.376, 0.683, 10.892], [3.242, 7.932, 6.418], [4.287, 6.706, 6.603], [5.865, 9.707, 10.862], [4.372, 2.923, 6.612], [5.309, 5.519, 8.816], [0.835, 1.056, 11.122], [6.969, 10.285, 13.907], [4.381, 4.612, 18.827], [7.916, 5.993, 16.823], [2.675, 3.554, 20.342], [4.426, 4.968, 20.827], [4.287, 0.663, 16.731], [9.713, 3.456, 18.195], [4.425, 10.216, 20.841], [6.18, 6.08, 20.547], [6.089, 8.565, 18.024], [9.674, 3.551, 20.346], [0.925, 4.966, 20.827], [2.639, 8.651, 18.311], [7.695, 4.863, 15.121], [2.675, 0.828, 20.545], [9.556, 8.566, 18.256], [4.424, 8.842, 22.313], [0.919, 0.832, 17.047], [7.921, 3.593, 22.3], [2.815, 1.469, 13.854], [4.204, 7.499, 17.792], [9.676, 2.3, 21.929], [2.675, 8.802, 20.357], [4.422, 3.596, 22.298], [0.926, 10.214, 20.841], [6.159, 10.305, 16.829], [8.051, 10.022, 18.587], [0.858, 9.983, 18.729], [4.531, 6.244, 16.044], [9.266, 7.498, 16.452], [7.927, 4.966, 20.831], [0.925, 6.4, 22.358], [4.345, 2.316, 17.814], [4.426, 1.157, 22.358], [6.172, 3.556, 20.343], [6.173, 8.804, 20.358], [0.971, 4.758, 18.749], [8.018, 4.688, 18.594], [0.926, 1.156, 22.359], [0.928, 3.595, 22.298], [6.686, 2.662, 16.216], [2.676, 7.547, 21.937], [6.286, 7.437, 16.318], [7.931, 6.4, 22.361], [9.675, 0.823, 20.55], [6.178, 0.829, 20.547], [0.944, 7.442, 18.079], [2.245, 1.763, 15.818], [7.814, 2.193, 18.492], [2.613, 10.028, 16.886], [9.677, 6.078, 20.543], [9.674, 8.8, 20.356], [4.425, 6.402, 22.357], [6.133, 3.53, 18.218], [7.924, 10.214, 20.843], [6.176, 2.304, 21.928], [7.807, 7.47, 18.475], [2.757, 3.675, 18.194], [9.844, 9.944, 16.633], [2.722, 9.902, 14.147], [2.676, 2.305, 21.927], [4.414, 9.918, 18.686], [2.674, 6.081, 20.542], [3.05, 3.251, 13.043], [2.588, 5.248, 16.812], [7.947, 0.909, 17.055], [7.926, 1.155, 22.363], [9.677, 7.547, 21.937], [0.926, 8.842, 22.313], [6.177, 7.549, 21.938], [6.047, 5.161, 17.174], [7.921, 8.84, 22.314], [4.725, 1.295, 14.9], [9.673, 1.987, 16.732], [4.519, 0.716, 12.477], [0.95, 5.851, 17.294], [1.219, 8.005, 15.31], [9.37, 9.231, 14.089], [1.133, 2.31, 18.332], [10.115, 8.585, 15.415], [2.499, 4.292, 11.827], [5.861, 1.055, 13.582], [5.053, 4.603, 14.944]]}, "run_times": ["melt and quench of 2 cells with the learned potential PET-MAD, 64 runs (154 atoms): 1,910 to 7,190 s each on 4 vCPUs (AMD EPYC, Intel Xeon).", "r²SCAN relaxation, 128 runs (154 atoms): 103 to 840 s each on 16 vCPUs (AMD EPYC, Intel Xeon).", "HSE06 single point, 4 runs (154 atoms): 361 to 595 s each on 16 vCPUs (AMD EPYC)."]}